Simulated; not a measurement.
{"material": "amorphous C₅₇H₄₃ at 2.481 g/cm³", "family": "covalent amorphous films", "design": {"base": "C", "second": "H", "second_percent": 43, "third": null, "third_percent": 0, "fourth": null, "fourth_percent": 0, "packing": 102}, "nominal_atomic_percent": {"C": 57.0, "H": 43.0}, "method": "One cell of this glass, which learned potentials quenched from the melt and DFT then relaxed. One cell's values scatter about the glass's. Springs hindered gas molecules from forming while it was hot, and where there is Si they also hinder any O from bonding to C or H. The density is an input. So fast a quench leaves far more dangling bonds than a real film has, and the composition may really crystallise or unmix. VASP then calculated the cells in r²SCAN+rVV10 at one k-point, without spin. A cell counts as relaxed if no force is over 0.15 eV/Å. A learned potential proposes how the ions follow a strain or a field, and directions in which it slides are pinned. That can leave one cell's modulus a fifth too high. The moduli are Voigt's averages, an upper bound. Neighbours are counted within 0.4 Å of the sum of their covalent radii but not across four-membered rings, and their means are over the atoms other than hydrogen. The mean bond length averages each kind of bond's median, and leaves out bonds to hydrogen. The formation energy is from the elements' crystals and molecules, whose runs had their own cutoff and k-meshes, with no correction. The electrons' responses are plain r²SCAN's. The spectrum is of independent electrons on a finer mesh, with the empty bands raised by HSE06's shift. The index is at 633 nm, from ε∞ in a finite field, with that spectrum's dispersion. A defect's absorption can pull a cell's index below √ε∞.", "check_against_measurements": {"summary": "Against measurements on deposited films, at their measured densities, this method's mean error, and its root-mean-square error in a change, were: Young's modulus 15% high and 31% (9 cases, and 4 with no value); index 31% high and 76% (10 cases, and 7 with no value); dielectric constant κ 4% low and 23% (13 cases, and 1 with no value). Over amorphous materials of all sorts, they were 1% high and 2% for 50 bond lengths, and 1% high and 13% for 53 coordination numbers. The index did no better than predicting no change. No formation energy or thermal conductivity was compared.", "properties": {"Young's modulus": {"bar": "missed, with an error in a change of 31%, against a bar of 22% and 143% for predicting no change", "least_change_taken_as_resolved": "37%"}, "dielectric constant κ": {"bar": "missed, with an error in a change of 23%, against a bar of 15% and 40% for predicting no change", "least_change_taken_as_resolved": "27%"}, "mean bond length": {"bar": "missed, with an error in a change of 2.7% among films, against a bar of 2% and 22% for predicting no change", "least_change_taken_as_resolved": "4%"}, "mean coordination number": {"bar": "missed, with an error in a change of 13% (15% among films), against a bar of 10% and 69% for predicting no change", "least_change_taken_as_resolved": "17%"}}, "failed": {"refractive index": "an error in a change of 76%, against a bar of 3.5% and 18% for predicting no change"}}, "atoms_in_the_cell": {"C": 82, "H": 62}, "density_g_per_cm3": 2.481, "youngs_modulus_gpa": 404.848, "mean_coordination": 3.829, "mean_bond_length_angstrom": 1.495, "formation_energy_ev_per_atom": 0.242, "pressure_gpa": 33.351, "bulk_modulus_gpa": 271.072, "shear_modulus_gpa": 161.799, "hse06_gap_between_levels_at_gamma_ev": 0.403, "failures": ["It gave no response to a field. Its gap in r²SCAN is under 0.25 eV, which is too narrow for a finite field."], "structure_from_the_learned_potential": {"cubic_cell_side_angstrom": 8.883, "positions_angstrom": {"C": [[0.574, 0.161, 5.717], [0.48, 7.448, 1.231], [8.304, 5.578, 6.988], [8.877, 0.971, 8.169], [7.764, 7.901, 3.241], [0.972, 6.514, 3.709], [7.25, 2.154, 0.532], [5.091, 8.733, 0.623], [6.89, 3.289, 6.336], [6.591, 4.548, 0.215], [7.971, 7.403, 1.794], [6.129, 4.384, 1.696], [1.491, 2.505, 7.22], [0.874, 0.859, 3.309], [0.386, 6.586, 6.531], [1.693, 0.138, 6.7], [2.626, 7.024, 7.496], [4.85, 4.578, 5.776], [8.765, 1.409, 5.834], [6.457, 6.979, 6.891], [4.69, 5.755, 8.17], [0.97, 8.738, 4.303], [6.705, 2.215, 1.909], [5.427, 6.989, 7.775], [0.071, 4.304, 6.663], [5.335, 7.918, 1.669], [0.027, 7.559, 4.173], [3.888, 8.189, 3.418], [0.154, 1.928, 3.528], [5.527, 4.524, 8.049], [8.298, 2.045, 4.76], [2.033, 3.104, 2.285], [5.078, 0.035, 5.669], [8.496, 3.983, 2.218], [7.21, 7.945, 6.153], [8.49, 1.35, 0.626], [8.053, 3.256, 7.315], [4.343, 3.555, 4.94], [0.667, 3.215, 2.996], [1.202, 0.118, 8.157], [7.662, 3.519, 8.802], [5.227, 2.164, 1.718], [0.036, 2.039, 7.151], [7.073, 3.527, 2.491], [6.603, 3.623, 3.915], [6.137, 1.003, 7.486], [4.507, 2.667, 2.834], [1.2, 6.702, 7.787], [2.523, 0.277, 0.089], [7.571, 3.281, 4.984], [1.57, 3.962, 6.871], [4.697, 8.177, 8.199], [3.092, 2.225, 2.937], [2.648, 4.514, 7.743], [4.236, 5.864, 0.744], [2.559, 4.49, 2.064], [5.329, 8.447, 3.038], [2.571, 7.891, 6.333], [3.102, 6.811, 0.799], [1.038, 3.775, 4.342], [8.803, 4.055, 0.73], [3.811, 4.552, 1.332], [3.513, 1.463, 8.766], [0.549, 7.704, 8.632], [3.412, 5.741, 7.323], [3.943, 5.672, 5.904], [3.239, 7.841, 8.611], [6.391, 7.86, 3.922], [8.601, 7.708, 5.786], [5.268, 6.553, 1.555], [5.312, 2.84, 4.075], [2.425, 1.467, 6.592], [4.879, 1.288, 0.605], [6.459, 8.718, 5.184], [5.864, 5.644, 2.458], [3.774, 1.489, 7.297], [4.87, 0.406, 7.098], [6.055, 4.499, 6.602], [6.944, 5.693, 6.397], [6.148, 1.524, 8.678], [4.82, 3.673, 1.709], [8.747, 4.23, 5.128]], "H": [[4.946, 3.626, 8.199], [5.57, 1.873, 4.471], [2.293, 0.239, 1.142], [3.697, 2.85, 5.455], [6.937, 0.758, 4.883], [1.777, 5.101, 1.645], [2.788, 4.981, 3.021], [1.521, 2.946, 4.831], [3.506, 8.271, 6.073], [5.477, 0.627, 3.032], [0.878, 6.465, 1.405], [3.092, 1.278, 2.426], [0.557, 5.658, 3.243], [2.333, 4.585, 8.767], [2.542, 1.646, 5.527], [3.509, 8.819, 4.189], [8.099, 0.299, 7.834], [8.393, 7.721, 8.313], [1.622, 6.187, 4.497], [6.961, 0.983, 6.825], [8.295, 0.484, 1.223], [1.97, 8.369, 4.261], [2.238, 7.349, 5.477], [1.787, 4.535, 4.261], [3.143, 5.612, 5.175], [1.111, 8.118, 1.777], [1.036, 6.078, 5.848], [3.726, 7.144, 3.679], [2.032, 4.087, 5.916], [8.171, 5.722, 8.04], [4.556, 0.781, 5.099], [0.841, 3.577, 0.465], [1.658, 6.954, 3.007], [8.462, 5.202, 4.758], [1.133, 5.738, 8.249], [7.315, 7.967, 1.149], [1.887, 2.67, 1.307], [0.052, 5.097, 0.48], [5.116, 5.414, 3.237], [7.86, 0.091, 3.111], [4.267, 2.414, 7.026], [7.051, 1.367, 2.484], [7.015, 5.548, 0.183], [2.85, 1.987, 3.962], [6.079, 6.885, 4.275], [6.223, 2.451, 6.395], [7.652, 6.391, 1.639], [6.748, 5.966, 2.964], [2.221, 6.262, 0.566], [2.984, 7.163, 1.796], [3.652, 4.055, 4.268], [3.37, 3.715, 7.741], [4.462, 6.609, 5.744], [0.379, 1.894, 1.133], [1.481, 0.788, 2.438], [3.112, 2.398, 0.234], [3.282, 8.426, 2.564], [1.681, 2.472, 8.285], [6.358, 4.648, 4.148], [7.036, 5.817, 5.324], [4.65, 7.977, 5.401], [8.462, 5.005, 2.557]]}}, "structure_relaxed_by_dft": {"cubic_cell_side_angstrom": 8.883, "positions_angstrom": {"C": [[0.582, 0.158, 5.707], [0.463, 7.448, 1.232], [8.298, 5.585, 6.973], [8.876, 0.973, 8.169], [7.737, 7.905, 3.235], [0.969, 6.513, 3.697], [7.269, 2.166, 0.527], [5.076, 8.707, 0.643], [6.884, 3.294, 6.326], [6.58, 4.569, 0.215], [7.94, 7.431, 1.774], [6.118, 4.393, 1.712], [1.484, 2.499, 7.212], [0.891, 0.864, 3.282], [0.385, 6.587, 6.517], [1.695, 0.137, 6.695], [2.618, 7.017, 7.482], [4.855, 4.566, 5.736], [8.761, 1.403, 5.829], [6.452, 6.983, 6.895], [4.677, 5.75, 8.137], [0.975, 8.735, 4.274], [6.721, 2.222, 1.901], [5.405, 6.987, 7.743], [0.071, 4.306, 6.662], [5.291, 7.903, 1.693], [0.019, 7.562, 4.163], [3.851, 8.197, 3.447], [0.159, 1.928, 3.505], [5.52, 4.531, 8.032], [8.301, 2.037, 4.758], [2.058, 3.137, 2.298], [5.069, 0.031, 5.673], [8.5, 4.009, 2.217], [7.22, 7.985, 6.196], [8.522, 1.382, 0.623], [8.047, 3.26, 7.313], [4.353, 3.456, 4.99], [0.681, 3.231, 2.994], [1.199, 0.114, 8.153], [7.663, 3.537, 8.803], [5.245, 2.176, 1.693], [0.026, 2.033, 7.148], [7.08, 3.534, 2.493], [6.614, 3.621, 3.916], [6.145, 0.999, 7.479], [4.534, 2.684, 2.822], [1.193, 6.696, 7.778], [2.516, 0.272, 0.093], [7.584, 3.287, 4.983], [1.568, 3.956, 6.868], [4.676, 8.173, 8.196], [3.118, 2.221, 2.91], [2.646, 4.503, 7.745], [4.241, 5.862, 0.7], [2.611, 4.535, 2.134], [5.29, 8.455, 3.051], [2.557, 7.878, 6.318], [3.101, 6.802, 0.782], [1.047, 3.785, 4.344], [8.804, 4.088, 0.728], [3.816, 4.57, 1.312], [3.518, 1.455, 8.778], [0.541, 7.694, 8.628], [3.402, 5.723, 7.308], [3.919, 5.641, 5.88], [3.228, 7.831, 8.594], [6.364, 7.861, 3.929], [8.613, 7.722, 5.774], [5.237, 6.525, 1.577], [5.333, 2.82, 4.065], [2.431, 1.467, 6.591], [4.901, 1.271, 0.597], [6.449, 8.71, 5.181], [5.846, 5.629, 2.496], [3.778, 1.493, 7.315], [4.866, 0.402, 7.107], [6.043, 4.503, 6.59], [6.938, 5.711, 6.374], [6.171, 1.513, 8.678], [4.835, 3.654, 1.695], [8.751, 4.231, 5.126]], "H": [[4.945, 3.627, 8.194], [5.629, 1.838, 4.401], [2.286, 0.226, 1.148], [3.891, 2.689, 5.589], [6.916, 0.754, 4.881], [1.818, 5.159, 1.753], [2.879, 4.974, 3.11], [1.546, 2.96, 4.824], [3.492, 8.247, 6.052], [5.445, 0.635, 3.034], [0.855, 6.467, 1.425], [3.116, 1.29, 2.372], [0.562, 5.64, 3.259], [2.359, 4.567, 8.785], [2.558, 1.637, 5.521], [3.48, 8.833, 4.218], [8.085, 0.312, 7.856], [8.382, 7.699, 8.314], [1.624, 6.199, 4.49], [6.945, 1.025, 6.788], [8.367, 0.527, 1.251], [1.967, 8.349, 4.239], [2.211, 7.34, 5.465], [1.78, 4.562, 4.268], [3.129, 5.57, 5.137], [1.086, 8.129, 1.779], [1.028, 6.069, 5.831], [3.695, 7.152, 3.725], [2.054, 4.08, 5.922], [8.148, 5.725, 8.026], [4.558, 0.791, 5.102], [0.852, 3.622, 0.472], [1.65, 6.944, 2.988], [8.479, 5.208, 4.751], [1.129, 5.729, 8.233], [7.322, 8.042, 1.13], [1.916, 2.752, 1.296], [0.043, 5.13, 0.474], [5.164, 5.393, 3.343], [7.838, 0.099, 3.109], [4.29, 2.419, 7.09], [7.056, 1.368, 2.48], [6.989, 5.575, 0.177], [2.876, 1.959, 3.931], [6.037, 6.887, 4.273], [6.21, 2.461, 6.357], [7.595, 6.429, 1.589], [6.745, 5.974, 2.963], [2.22, 6.246, 0.569], [2.981, 7.152, 1.783], [3.533, 3.847, 4.403], [3.377, 3.712, 7.718], [4.439, 6.582, 5.742], [0.416, 1.951, 1.102], [1.53, 0.836, 2.434], [3.135, 2.398, 0.252], [3.222, 8.415, 2.598], [1.672, 2.464, 8.278], [6.368, 4.641, 4.157], [7.017, 5.833, 5.299], [4.643, 7.974, 5.408], [8.446, 5.033, 2.555]]}}, "run_times": ["melt and quenches on learned NEPs in LAMMPS, and an anneal on PET-MAD-S 1.6, 6 runs (144 to 145 atoms): 8,460 to 9,358 s each on 4 vCPUs (AMD EPYC).", "r²SCAN+rVV10 relaxation in VASP, 6 runs (144 to 145 atoms): 347 to 1,124 s each on 16 vCPUs (AMD EPYC, Intel Xeon).", "r²SCAN response to a field in VASP, with no result, 3 runs: 50 to 1,483 s each on 16 vCPUs (Intel Xeon).", "r²SCAN+rVV10 elastic constants in VASP, 6 runs (144 to 145 atoms): 458 to 1,084 s each on 16 vCPUs (AMD EPYC, Intel Xeon).", "HSE06 levels in VASP, 4 runs (144 atoms): 82 to 619 s each on 16 vCPUs (AMD EPYC).", "r²SCAN optical spectrum in VASP, 4 runs (144 atoms): 226 to 545 s each on 16 vCPUs (AMD EPYC, Intel Xeon).", "r²SCAN response to a field in VASP (144 atoms): 1,160 s on 16 vCPUs (AMD EPYC).", "a step, with no result: 742 s on 16 vCPUs (AMD EPYC)."]}